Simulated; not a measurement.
{"formula": "Ba6PdCu", "space_group": "P-31c", "property": "Bader charges", "method": {"name": "r²SCAN, with Bader's analysis of the density", "program": "our DFT code", "known_error": "In our tests on over 100 crystals, our DFT code's and VASP's mean charges of an element differed by 0.01 e in the median, and by about 0.3 e at most, in perchlorates, where our DFT code's match a calculation with all the electrons."}, "notes": ["A Bader charge is not an oxidation state: in a salt it's usually smaller, and in an alloy it also counts how the atoms share the space.", "Our own script averages the atoms' charges, and gives any maximum of the density on a bond between two like atoms of a non-metal or metalloid to those atoms.", "The remaining notes are on the crystal's structure and ground state.", "r²SCAN can give a metal moments that are too large, or that the real one lacks, and can choose the wrong order."], "caution": "Some of these results are doubtful; see the notes after them.", "structure": {"cell": {"a": 7.938, "c": 15.184}, "sites": [["Ba", "12i", 0.0058, 0.3288, 0.123], ["Pd", "2b", 0, 0, 0], ["Cu", "2c", "1/3", "2/3", 0.25]], "relaxed_in": "r²SCAN", "starting_structure": "a calculated one from the Alexandria database"}, "values": {"mean_charges_e": null}, "ground_state": {"method": "r²SCAN", "program": "our DFT code", "energy_above_hull_meV_per_atom": 30, "magnetic_order": "ferromagnetic", "kind_of_order_is_decided_in_this_method": false}, "notes_on_the_results": {"notes": ["A run for this analysis departs from the ground state's: a moment differs by 0.40 μB. So one of the two isn't converged, or they are in different states. For that reason its figures, which follow, don't count as the crystal's values.", "Bader charges, in e, as each element's mean: Ba +0.60, Pd −1.93 and Cu −1.67.", "The atoms' regions have mean volumes, in Å³, of: Ba 52.5, Pd 49.7 and Cu 49.5.", "The remaining notes are on the crystal's structure and ground state.", "The magnetic order is undecided, since no order with opposed spins was tried."]}, "run_times": {"this_property": ["Our DFT code, r²SCAN single point with Bader charges, 2 runs (16 atoms, 150 k-points, spin-polarised): 2.8 to 5.1 min each on 16 vCPUs (AMD EPYC)."]}}